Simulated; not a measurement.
{"formula": "Li2CoMnCl6", "space_group": "R3", "property": "relaxed structure and formation energy", "method": {"name": "r²SCAN+U (U = 2.3 eV on Co and 1.7 eV on Mn)", "program": "dft", "known_error": "On oxides and halides with a U in our tests, it missed measured formation enthalpies by 0.03 eV per atom and volumes by 1% on average. Its competing phases and elements may have used any of our builds. Put on one zero, their energies agreed within 0.13 meV per atom in nine of ten, but about one magnetic run in fifty ended in another state."}, "notes": ["A learned potential took the relaxation's first steps, and DFT finished it. No distortion of lower symmetry was looked for, except any that an order of spins or orbitals brings, so the crystal may be unstable against one.", "The hull is built from a list of measured and predicted phases of these elements, in the same method. Most of those were relaxed by a learned potential and then loosely by DFT, which in a few left the potential's cell as it was.", "The energies of the metals with a U, and of O₂, F₂ and Cl₂, each have a shift that is fitted to measured formation enthalpies.", "A label such as Li1 counts that element's sites, in the structure's order.", "The formation energy is relative to bcc Li, Co's fitted energy, Mn's fitted energy and Cl₂'s fitted energy.", "Our list of phases has no other structure of this formula, so none was compared.", "In our tests on five chlorides and bromides, the gap in r²SCAN with a U was up to 1.5 eV too narrow.", "r²SCAN+U can choose the wrong magnetic order, or give one to a crystal that really has none."], "caution": "Some of these results are doubtful; see the notes after them.", "structure": {"cell": {"a": 6.309, "c": 17.207}, "sites": [["Li", "3a", 0, 0, 0], ["Li", "3a", 0, 0, 0.4976], ["Co", "3a", 0, 0, 0.6924], ["Mn", "3a", 0, 0, 0.1938], ["Cl", "9b", 0.0203, 0.3417, 0.7643], ["Cl", "9b", 0.025, 0.6705, 0.2672]], "relaxed_in": "r²SCAN+U (U = 2.3 eV on Co and 1.7 eV on Mn)", "before_relaxation": {"source": "a calculated one from the Alexandria database", "space_group": "R3", "cell": {"a": 6.333, "c": 17.197}, "sites": [["Li", "3a", 0, 0, 0], ["Li", "3a", 0, 0, 0.4977], ["Co", "3a", 0, 0, 0.6923], ["Mn", "3a", 0, 0, 0.1938], ["Cl", "9b", 0.0229, 0.3396, 0.7638], ["Cl", "9b", 0.0282, 0.674, 0.2668]]}}, "values": {"formation_energy_eV_per_atom": -1.611, "energy_above_hull_meV_per_atom": 29, "band_gap_eV": 3.02, "gap_is_direct": true, "least_direct_gap_eV": 3.02, "density_g_per_cm3": 2.86, "volume_Å3_per_atom": 19.77, "magnetic_order": "ferrimagnetic", "kind_of_order_is_decided_in_this_method": true, "net_moment_μB_per_formula_unit": 2.0, "dimensions_of_bonding": 3, "is_polar": true, "nearest_neighbours_Å": {"Co–Cl": 2.43, "Li–Cl": 2.47, "Mn–Cl": 2.5}, "neighbours": {"Li1": "6 Cl (3 at 2.47 and 3 at 2.62 Å) [LiCl₆ octahedron, angles 83 to 101°]", "Li2": "6 Cl (3 at 2.49 and 3 at 2.64 Å) [LiCl₆ octahedron, angles 80 to 100°]", "Co": "6 Cl (3 at 2.43 and 3 at 2.52 Å) [CoCl₆ octahedron, angles 85 to 96°]", "Mn": "6 Cl (3 at 2.50 and 3 at 2.61 Å) [MnCl₆ octahedron, angles 84 to 97°]", "Cl1": "1 Co at 2.43 Å, 2 Li at 2.49 and 2.62 Å and 1 Mn at 2.61 Å", "Cl2": "2 Li at 2.47 and 2.64 Å, 1 Mn at 2.50 Å and 1 Co at 2.52 Å"}, "shortest_distances_of_other_pairs_Å": {"Li–Mn": 3.33, "Li–Co": 3.35}, "lowest_mixture_of_other_formulas": [{"formula": "Li2MnCl4", "space_group": "Imma", "share_of_atoms": 0.7, "formation_energy_eV_per_atom": -1.883, "structure_is_from": "the Materials Project"}, {"formula": "CoCl2", "space_group": "R-3m", "share_of_atoms": 0.3, "formation_energy_eV_per_atom": -1.074, "structure_is_from": "the Materials Project"}], "energy_above_that_mixture_meV_per_atom": 29}, "notes_on_the_results": {"notes": ["Through its 6 Cl, Li1 shares a face with 1 Mn, edges with 3 Co, and corners with 6 Li (Li–Cl–Li 129 to 131°) and 3 Mn. Through its 6 Cl, Li2 shares a face with 1 Co, edges with 3 Mn, and corners with 6 Li (Li–Cl–Li 129 to 131°) and 3 Co. Through its 6 Cl, Co shares a face with 1 Li, edges with 3 Li, and corners with 3 Li and 6 Mn. Through its 6 Cl, Mn shares a face with 1 Li, edges with 3 Li, and corners with 3 Li and 6 Co.", "Occupations of the d shells' natural orbitals, out of 1 for each spin, with U = 2.3 eV on Co and 1.7 eV on Mn: Co, majority 1.00 × 5 and minority 1.00 × 2, 0.13 × 2, 0.04; Mn, majority 1.00 × 3, 0.99 × 2 and minority 0.09 × 2, 0.03, 0.02 × 2.", "The electrons with a U may settle in several states, and this is the lowest that a search found in this cell.", "The band gap is direct, at Γ. Both edges of the gap belong to the majority spin."]}, "run_times": {"relaxation_and_ground_state": ["The learned potential PET-OMat, first guess at the structure, which DFT may not use (10 atoms): 9 s on 4 vCPUs (AMD EPYC).", "r²SCAN+U single point, 10 runs (spin-polarised): from 7 s (10 atoms, 3×3×3 k-mesh, light settings) to 19 s (20 atoms, 25 k-points, light settings) on 4 vCPUs (Intel Xeon), summing to 2.5 min.", "r²SCAN+U single point, 6 runs (spin-polarised): from 11 s (10 atoms, 6×6×6 k-mesh) to 21 s (20 atoms, 32 k-points, light settings) on 16 vCPUs (Intel Xeon), summing to 94 s.", "r²SCAN+U search for the lowest filling of the orbitals, 2 runs (10 atoms, 16 k-points, spin-polarised, light settings): 10 to 37 s each on 4 vCPUs (Intel Xeon).", "r²SCAN+U relaxation (10 atoms, 4×4×4 k-mesh, spin-polarised, 5 steps): 11 s on 16 vCPUs (Intel Xeon).", "r²SCAN+U single point with band energies, 2 runs (10 atoms, 6×6×6 k-mesh, spin-polarised): 10 s (bands at 3 k-points) and 26 s (bands at 69 k-points) on 16 vCPUs (Intel Xeon).", "Together these used 51 vCPU-minutes."]}}